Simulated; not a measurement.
{"formula": "LaIn2", "space_group": "Imma", "property": "orbital make-up of the electronic states", "method": {"name": "r²SCAN, with Löwdin's projections of the states", "program": "our DFT code", "known_error": "In our tests on 61 crystals, our DFT code and VASP agreed within 0.05 eV on a centre and 1 point on a share nine times in ten, but another choice of orbitals often changes a share by 10 to 60% of itself, and typically moves a centre by 0.1 eV, or by 0.3 for an early metal's d and 0.7 for a metal's p."}, "notes": ["Our DFT code projects the states on free atoms' orbitals, made orthogonal by Löwdin's method, and our own script averages over energy, so counts and shares are approximate.", "A shell's centre is the mean energy of the middle 80% of its filled states, over all its element's atoms, and its marks are the means around their 10% and 90% points. Its count includes its share of the bonds, so a formally empty shell has one too.", "Energies are from the Fermi level, and states are counted down to −12 eV, or −17 for La 5d, In 5s and In 5p. A shell may have gaps between its marks, so its centre is a mean and needn't be a level. Weight in a distant band can pull a mark far out, and the centre too.", "Densities of states are of both spins, and are converged to about 5%, except beside narrow peaks and in dips. Those at the Fermi level are averaged over about 0.1 eV, so beside a steep edge they take in its tail.", "The rest of the states lies in shells that aren't named, such as most elements' outer s, or in no orbital, as between the atoms. Most metals' empty p shells aren't projected on, so their neighbours' counts and shares take in part of that weight.", "The d shell of La is wide enough to take in part of the neighbours' states, so its weight in the filled states and at the Fermi level can be too high.", "The f shell of La is empty in the free atom, so its count is mixed in from other states, and its weight in the filled states and at the Fermi level depends much on the projection.", "These states are calculated without spin–orbit coupling, which would split In 5p."], "caution": "The crystal's structure or ground state is in some doubt; see the notes after the results.", "structure": {"cell": {"a": 4.778, "b": 7.749, "c": 9.223}, "sites": [["La", "4e", 0, 0.25, 0.0598], ["In", "8h", 0, 0.0536, 0.6598]], "relaxed_in": "r²SCAN", "starting_structure": "a calculated one from the Materials Project"}, "values": {"filled_shells": {"La 5d": {"electrons_per_atom": 2.2, "centre_eV": -1.7, "lower_mark_eV": -5.7, "upper_mark_eV": -0.2}, "La 4f": {"electrons_per_atom": 0.1, "centre_eV": -1.29, "lower_mark_eV": -3.9, "upper_mark_eV": -0.2}, "In 5s": {"electrons_per_atom": 1.1, "centre_eV": -5.77, "lower_mark_eV": -8.0, "upper_mark_eV": -2.5}, "In 5p": {"electrons_per_atom": 2.0, "centre_eV": -2.45, "lower_mark_eV": -6.3, "upper_mark_eV": -0.7}}, "states_at_the_fermi_level_per_eV_per_atom": 0.43, "mean_states_per_eV_per_atom_in_ranges_from_the_fermi_level": {"−1.5 to 0 eV": 0.65, "−0.3 to 0 eV": 0.6, "0 to 0.3 eV": 0.51, "0 to 1.5 eV": 0.72}, "shares_at_the_fermi_level_percent": {"La 5d": 57, "In 5p": 29, "La 4f": 5, "In 5s": 5, "the rest": 4}, "states_at_the_fermi_level_per_eV_per_atom_of_its_element": {"La 5d": 0.74, "La 4f": 0.068, "In 5s": 0.03, "In 5p": 0.19}}, "ground_state": {"method": "r²SCAN", "program": "our DFT code", "energy_above_hull_meV_per_atom": 0, "magnetic_order": "ferromagnetic"}, "notes_on_the_results": {"notes": ["Within 1.5 eV of the Fermi level the density of states, per eV and atom and averaged over about 0.1 eV, is highest (1.72) at the upper end of that range. Within 1.5 eV of the Fermi level it is lowest (0.43) at +0.05 eV.", "The remaining notes are on the crystal's structure and ground state.", "Learned potentials relaxed some other structures of this formula and put them higher, and DFT didn't calculate them, so one may still be lower.", "DFT often gives a metal weak moments that the real one lacks, so this one's may not be real."]}, "run_times": {"this_property": ["Our DFT code, r²SCAN single point with density of states (6 atoms, 9×9×9 k-mesh, 16×16×16 k-mesh for the density of states, spin-polarised): 43 s on 16 vCPUs (AMD EPYC)."]}}